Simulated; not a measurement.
{"material": "amorphous SiO₂/largely crystalline HfO₂ with an oxide layer of 75% Ge and 25% Sc", "family": "dipole layers between amorphous silica and largely crystalline hafnia", "design": {"dopant": "Ge", "codopant": "Sc", "share": 25}, "added_cations_1e14_per_cm2": {"Ge": 5.44, "Sc": 1.81}, "method": "Learned potentials made this structure. NEP89 quenched the two films, and PET-MAD relaxed them, and then, with every mass set to 25 u, melted the middle of the stack at 5000 K, held it at 3200 K for 4.5 ps, cooled it to 1400 K in 9 ps and then to 100 K, and relaxed it. r²SCAN at 500 eV (PAW, Γ point, dipole correction) then relaxed it for up to 12 steps, towards 0.12 eV/Å. Atoms tagged 0 stayed where the potentials put them, and those tagged 2 moved as one body. The undoped stacks' and crystalline oxides' values were calculated beforehand in the DFT code, with the same PAW files. A threshold shift is the vacuum step of a blank, which is the same stack with a layer of HfO₂, less this stack's.", "check_against_measurements": "This method missed its check: for six elements, differences between mean shifts were 0.32 V off, where 0.25 was allowed and predicting no change gives 0.44. That supports a large change's direction, and not its size. The other quantities are unchecked. No measured shift was compared for Ge. Measured with Sc alone, in other stacks: −0.05 V for a whole film of its oxide, with fixed charge taken out (Adachi et al., ECS Transactions 11(4), 157, 2007).", "limits": "There is no silicon channel, gate metal or fixed charge, and the layer was put at the interface by hand. The potentials have no explicit long-range electrostatics. PET-MAD's energies favour large dipoles more than r²SCAN's do, so it probably exaggerates differences between layers. The slab's free faces can set its gap. The melt's height is fixed by an assumed volume for each oxide, which the added thickness mostly repeats.", "note": "This is one small glass. Its step scatters from glass to glass by 0.6 to 1.2 V, depending on the layer, so only the mean of many is a prediction. A state's shares are as the DFT code divides it among the atoms, and another division would give other shares.", "zero_of_the_shifts": "The blank only adds HfO₂ to HfO₂, which should shift nothing, yet its vacuum step lies 0.26 ± 0.05 V from that of the stack with no layer, for an unknown cause. So the zero of these shifts is unsure by about that much, and those from the blank were mostly more negative than the measured ones. This layer's mean shift is negative from the blank and positive from the stack with no layer, so the calculation doesn't show which way it moves a threshold.", "threshold_shift_of_all_cells_V": {"mean": -0.176, "standard_error": 0.079, "cells": 125, "mean_from_the_stack_with_no_layer": 0.093}, "r2SCAN": {"vacuum_step_hafnia_less_silica_eV": -1.73, "slab_gap_eV": 4.022, "highest_filled_state_shares": {"O": 0.94, "Si": 0.01, "Hf": 0.03, "Ge": 0.0, "Sc": 0.0}, "lowest_empty_state_shares": {"O": 0.45, "Si": 0.0, "Hf": 0.44, "Ge": 0.1, "Sc": 0.01}, "threshold_shift_V": 0.335, "largest_force_left_eV_per_angstrom": 0.104, "dopants": {"Ge": {"effective_coordination_number": 4.21, "oxygen_bond_angstrom": 1.787, "share_of_its_oxygens_on_Si": 0.4, "share_of_its_oxygens_on_Hf": 0.48}, "Sc": {"effective_coordination_number": 4.68, "oxygen_bond_angstrom": 2.079, "share_of_its_oxygens_on_Si": 0.27, "share_of_its_oxygens_on_Hf": 0.64}}, "Si_O_Si_bridges": 40, "oxygens_on_one_Si": 16, "O_O_bonds": 0}, "structure_from_the_learned_potentials": {"cell_angstrom": [10.5, 10.5, 29.0], "elements": "O O Si O Si O O O O O Si Si O O O O O O O Si O O Si O O O O O Si O O O O Si O Si O Si O O Si O O O Si O O O Si O Si Si Si Si Si O O O O O O O O O Si Si Si Si O Si O Si O O O Hf O O O O O O O Hf Hf O O O O O Hf Hf O O O O O O Hf Hf O O Hf O Hf O O Hf Hf O Hf Hf O O Hf O Hf O O Hf O O O O O O Hf O Hf O O Hf O O O Hf O Hf Hf O O Hf Hf O Ge O Ge O O O O O Sc O O Ge Ge O O Sc O Ge O O O O Ge", "tags": "11101100100001111100010011001010101110101001101101000000001100000111111121221212111222211121221111211111122112211222122221212222112211121122211211111111111111111111111", "positions_angstrom": [[7.203, 1.695, 13.671], [10.203, 4.651, 9.518], [1.293, 0.68, 9.312], [2.556, 7.418, 8.725], [1.196, 5.603, 15.532], [3.344, 9.341, 14.011], [2.048, 0.667, 7.898], [3.734, 3.728, 5.964], [1.302, 9.632, 9.83], [0.396, 8.59, 7.68], [4.088, 7.032, 8.375], [5.14, 9.681, 6.846], [4.251, 5.845, 7.287], [2.196, 4.312, 15.194], [9.587, 10.334, 14.446], [7.843, 3.996, 12.506], [0.183, 7.289, 9.881], [0.759, 5.599, 11.732], [7.866, 5.01, 7.576], [4.957, 4.532, 6.649], [5.914, 10.472, 8.047], [8.207, 0.007, 9.326], [1.022, 4.642, 8.538], [4.654, 8.32, 7.585], [3.352, 1.381, 12.838], [6.503, 8.8, 10.205], [7.579, 8.41, 7.876], [7.849, 2.363, 8.315], [8.293, 2.464, 12.673], [9.134, 9.117, 5.804], [7.17, 8.954, 13.183], [1.551, 3.405, 7.626], [7.12, 4.237, 9.954], [1.189, 8.236, 9.029], [5.022, 0.532, 14.71], [10.164, 5.935, 10.576], [4.663, 7.863, 11.959], [7.139, 3.821, 8.395], [3.46, 5.553, 11.804], [9.204, 5.132, 5.432], [2.118, 4.825, 11.298], [6.347, 9.361, 5.77], [3.873, 10.435, 6.173], [2.209, 4.824, 9.652], [5.347, 5.665, 15.604], [7.524, 7.031, 5.689], [6.124, 5.758, 11.819], [10.331, 1.427, 9.261], [2.306, 0.413, 6.314], [2.316, 1.477, 10.278], [7.704, 5.474, 6.027], [7.001, 9.549, 8.87], [0.225, 5.644, 5.82], [2.143, 3.384, 6.084], [7.676, 8.526, 6.251], [5.615, 3.677, 7.866], [6.231, 4.824, 5.62], [2.024, 1.841, 5.581], [4.823, 6.522, 9.699], [8.456, 1.897, 11.118], [0.423, 7.21, 5.364], [0.58, 5.734, 7.414], [1.295, 9.807, 5.649], [1.266, 4.502, 5.256], [0.193, 8.676, 6.089], [4.742, 6.396, 11.314], [7.447, 5.012, 11.321], [8.711, 1.513, 9.52], [8.658, 6.074, 11.111], [4.211, 0.119, 13.344], [0.869, 0.873, 12.294], [2.145, 1.777, 11.846], [9.126, 6.994, 21.91], [9.678, 2.477, 13.561], [7.376, 9.747, 23.683], [5.629, 8.458, 23.304], [7.347, 8.294, 19.703], [2.13, 4.474, 21.72], [7.526, 2.96, 19.819], [3.88, 2.064, 23.742], [2.142, 0.318, 17.956], [1.921, 7.794, 18.266], [6.723, 6.156, 16.312], [9.132, 3.216, 23.308], [0.378, 0.63, 22.209], [5.634, 4.466, 21.723], [0.382, 2.064, 23.737], [0.87, 5.734, 17.168], [5.617, 7.97, 18.005], [2.273, 2.958, 18.293], [9.127, 8.459, 23.302], [9.081, 9.333, 19.568], [3.873, 9.749, 23.678], [7.377, 7.307, 23.73], [4.816, 10.485, 17.782], [3.855, 8.322, 19.828], [3.664, 2.049, 16.315], [5.506, 5.584, 18.705], [7.378, 5.875, 22.204], [7.668, 1.524, 18.126], [7.218, 0.321, 19.749], [1.66, 1.201, 14.878], [5.555, 9.402, 19.456], [0.546, 0.441, 20.113], [2.117, 9.419, 19.622], [3.875, 7.309, 23.73], [3.878, 4.504, 23.675], [3.858, 6.883, 18.178], [9.368, 4.059, 16.397], [0.373, 9.75, 23.674], [3.876, 5.878, 22.204], [5.983, 2.317, 15.494], [7.523, 5.548, 20.103], [7.382, 2.062, 23.744], [3.878, 0.63, 22.216], [0.38, 4.505, 23.671], [7.244, 6.694, 18.267], [5.632, 9.717, 21.725], [2.128, 6.997, 21.906], [5.632, 3.213, 23.31], [2.131, 1.745, 21.921], [5.705, 2.564, 18.012], [5.628, 6.991, 21.913], [3.853, 0.388, 20.101], [2.125, 9.72, 21.72], [9.13, 4.47, 21.72], [2.131, 3.216, 23.306], [5.631, 1.742, 21.928], [3.896, 1.688, 18.514], [3.96, 3.116, 20.074], [9.128, 1.745, 21.924], [7.379, 0.628, 22.217], [0.167, 5.77, 19.905], [9.324, 2.77, 18.217], [3.058, 5.559, 19.636], [2.127, 8.461, 23.299], [4.862, 6.747, 14.412], [5.832, 3.972, 19.706], [0.377, 5.88, 22.198], [7.382, 4.503, 23.678], [9.122, 9.72, 21.723], [0.529, 1.667, 18.511], [9.174, 4.25, 19.671], [0.378, 7.309, 23.726], [0.167, 1.033, 13.889], [0.599, 3.224, 19.98], [3.44, 7.668, 14.816], [5.448, 4.138, 15.022], [0.451, 2.671, 16.518], [10.216, 5.188, 15.001], [8.73, 5.186, 17.899], [3.546, 8.378, 16.416], [7.64, 10.317, 14.541], [0.343, 8.407, 19.954], [7.092, 0.64, 16.364], [2.075, 2.7, 15.804], [6.056, 8.938, 11.88], [7.721, 3.063, 16.162], [9.36, 0.266, 18.153], [3.557, 10.329, 16.199], [5.154, 10.416, 12.07], [0.374, 6.963, 18.577], [2.011, 3.374, 11.984], [4.029, 5.743, 16.57], [9.28, 7.707, 18.148], [1.873, 6.874, 14.755], [2.291, 3.988, 19.852]]}, "structure_after_r2SCAN": {"cell_angstrom": [10.5, 10.5, 29.0], "elements": "O O Si O Si O O O O O Si Si O O O O O O O Si O O Si O O O O O Si O O O O Si O Si O Si O O Si O O O Si O O O Si O Si Si Si Si Si O O O O O O O O O Si Si Si Si O Si O Si O O O Hf O O O O O O O Hf Hf O O O O O Hf Hf O O O O O O Hf Hf O O Hf O Hf O O Hf Hf O Hf Hf O O Hf O Hf O O Hf O O O O O O Hf O Hf O O Hf O O O Hf O Hf Hf O O Hf Hf O Ge O Ge O O O O O Sc O O Ge Ge O O Sc O Ge O O O O Ge", "tags": "11101100100001111100010011001010101110101001101101000000001100000111111121221212111222211121221111211111122112211222122221212222112211121122211211111111111111111111111", "positions_angstrom": [[7.182, 1.836, 13.528], [10.205, 4.653, 9.529], [1.284, 0.679, 9.297], [2.556, 7.418, 8.725], [1.129, 5.961, 15.236], [3.277, 9.594, 13.702], [2.048, 0.667, 7.898], [3.734, 3.728, 5.964], [1.32, 9.638, 9.83], [0.396, 8.59, 7.68], [4.088, 7.032, 8.375], [5.14, 9.681, 6.846], [4.251, 5.845, 7.287], [2.138, 4.671, 14.906], [9.537, 10.528, 14.396], [7.841, 4.118, 12.457], [0.15, 7.314, 9.838], [0.737, 5.712, 11.71], [7.866, 5.01, 7.576], [4.957, 4.532, 6.649], [5.914, 10.472, 8.047], [8.193, 0.015, 9.344], [1.022, 4.642, 8.538], [4.654, 8.32, 7.585], [3.397, 1.616, 12.673], [6.544, 8.761, 10.192], [7.579, 8.41, 7.876], [7.849, 2.363, 8.315], [8.3, 2.59, 12.572], [9.134, 9.117, 5.804], [7.042, 9.086, 13.172], [1.551, 3.405, 7.626], [7.079, 4.278, 9.943], [1.189, 8.236, 9.029], [5.004, 0.729, 14.511], [10.136, 5.974, 10.544], [4.568, 7.986, 11.812], [7.139, 3.821, 8.395], [3.439, 5.614, 11.796], [9.204, 5.132, 5.432], [2.084, 4.917, 11.282], [6.347, 9.361, 5.77], [3.873, 10.435, 6.173], [2.204, 4.871, 9.642], [5.283, 5.937, 15.356], [7.524, 7.031, 5.689], [6.11, 5.876, 11.818], [10.323, 1.411, 9.224], [2.306, 0.413, 6.314], [2.287, 1.552, 10.214], [7.704, 5.474, 6.027], [7.001, 9.549, 8.87], [0.225, 5.644, 5.82], [2.143, 3.384, 6.084], [7.676, 8.526, 6.251], [5.615, 3.677, 7.866], [6.231, 4.824, 5.62], [2.024, 1.841, 5.581], [4.828, 6.508, 9.683], [8.471, 1.974, 11.06], [0.423, 7.21, 5.364], [0.58, 5.734, 7.414], [1.295, 9.807, 5.649], [1.266, 4.502, 5.256], [0.193, 8.676, 6.089], [4.711, 6.469, 11.294], [7.408, 5.116, 11.272], [8.713, 1.516, 9.492], [8.624, 6.157, 11.035], [4.229, 0.327, 13.126], [0.875, 0.949, 12.248], [2.105, 1.894, 11.763], [9.089, 7.462, 21.586], [9.68, 2.632, 13.459], [7.339, 10.214, 23.359], [5.592, 8.925, 22.979], [7.313, 8.732, 19.39], [2.094, 4.942, 21.396], [7.502, 3.415, 19.535], [3.843, 2.532, 23.418], [2.088, 0.735, 17.655], [1.875, 8.242, 17.941], [6.652, 6.449, 16.054], [9.095, 3.683, 22.984], [0.341, 1.098, 21.885], [5.597, 4.933, 21.399], [0.345, 2.532, 23.412], [0.815, 6.143, 16.864], [5.604, 8.408, 17.67], [2.239, 3.389, 17.936], [9.09, 8.926, 22.978], [9.044, 9.761, 19.264], [3.836, 10.216, 23.353], [7.34, 7.774, 23.406], [4.727, 10.889, 17.48], [3.822, 8.764, 19.501], [3.658, 2.418, 16.008], [5.456, 6.055, 18.474], [7.341, 6.343, 21.879], [7.644, 1.974, 17.867], [7.179, 0.764, 19.477], [1.663, 1.463, 14.754], [5.518, 9.834, 19.131], [0.518, 0.893, 19.802], [2.073, 9.856, 19.313], [3.838, 7.776, 23.405], [3.841, 4.971, 23.351], [3.827, 7.318, 17.853], [9.287, 4.423, 16.08], [0.337, 10.217, 23.35], [3.839, 6.345, 21.879], [5.933, 2.582, 15.221], [7.5, 5.998, 19.782], [7.345, 2.53, 23.42], [3.842, 1.098, 21.891], [0.343, 4.972, 23.347], [7.21, 7.115, 17.959], [5.595, 10.184, 21.401], [2.092, 7.464, 21.581], [5.595, 3.68, 22.986], [2.094, 2.212, 21.597], [5.667, 2.974, 17.761], [5.591, 7.458, 21.589], [3.811, 0.841, 19.791], [2.088, 10.188, 21.395], [9.093, 4.937, 21.396], [2.094, 3.684, 22.982], [5.594, 2.209, 21.604], [3.857, 2.119, 18.201], [3.898, 3.574, 19.76], [9.092, 2.212, 21.6], [7.343, 1.095, 21.892], [0.114, 6.229, 19.585], [9.297, 3.216, 17.926], [2.969, 6.025, 19.297], [2.09, 8.928, 22.975], [4.786, 7.001, 14.167], [5.789, 4.403, 19.4], [0.34, 6.347, 21.874], [7.346, 4.97, 23.354], [9.085, 10.187, 21.399], [0.488, 2.105, 18.203], [9.144, 4.708, 19.352], [0.342, 7.776, 23.401], [0.148, 1.189, 13.821], [0.583, 3.681, 19.651], [3.388, 7.974, 14.52], [5.406, 4.416, 14.772], [0.39, 3.045, 16.195], [10.153, 5.549, 14.703], [8.681, 5.602, 17.571], [3.534, 8.708, 16.109], [7.576, 10.492, 14.469], [0.304, 8.852, 19.646], [7.027, 0.981, 16.188], [2.049, 3.07, 15.548], [5.998, 9.019, 11.813], [7.662, 3.38, 15.905], [9.32, 0.712, 17.874], [3.424, 10.679, 15.939], [5.159, 10.552, 11.857], [0.341, 7.392, 18.236], [1.878, 3.469, 11.94], [3.986, 6.043, 16.346], [9.245, 8.144, 17.824], [1.808, 7.226, 14.463], [2.256, 4.442, 19.517]]}, "run_times": ["melt and quench of 2 cells with the learned potential PET-MAD, 64 runs (167 atoms): 2,068 to 11,118 s each on 4 vCPUs (AMD EPYC, Intel Xeon).", "r²SCAN relaxation, 128 runs (167 atoms): 99 to 1,210 s each on 16 vCPUs (AMD EPYC, Intel Xeon).", "HSE06 single point, 4 runs (167 atoms): 429 to 736 s each on 16 vCPUs (AMD EPYC)."]}